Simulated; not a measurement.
{"formula": "Cr2C", "space_group": "Pnma", "property": "altermagnetism and spin splitting", "method": {"name": "r²SCAN", "program": "dft", "known_error": "Its classing of a given order agreed with a second analysis for all 137 antiferromagnets in our tests, so it is as sure as the calculated order and structure."}, "notes": ["The remaining notes are on the crystal's structure and ground state.", "r²SCAN puts the magnetic metals Cr, Fe and Co too low in energy beside many of their compounds, so one that has been made can seem unstable, most of all where that element is among its competing phases.", "r²SCAN can give a metal moments that are too large, or that the real one lacks, and can choose the wrong order."], "structure": {"cell": {"a": 5.717, "b": 2.793, "c": 6.968}, "sites": [["Cr", "4c", 0.0077, 0.25, 0.1782], ["Cr", "4c", 0.3396, 0.25, 0.9541], ["C", "4c", 0.1992, 0.25, 0.6687]], "relaxed_in": "r²SCAN", "starting_structure": "a calculated one from the Alexandria database"}, "values": {"is_altermagnet": false, "largest_spin_moment_within_a_sphere_μB": 1.66, "best_other_order_less_best_altermagnet_meV_per_magnetic_atom": -42}, "ground_state": {"method": "r²SCAN", "program": "dft", "energy_above_hull_meV_per_atom": 102, "magnetic_order": "antiferromagnetic"}, "notes_on_the_results": {"notes": ["In the calculated order, spins are opposed in all of the Cr2–Cr2 pairs at 2.39 Å and in none of the Cr1–Cr2 pairs at 2.46 Å. An element's sites are numbered as they come in the structure. The real crystal's pattern can be another.", "It isn't an altermagnet, since an inversion takes one spin's atoms to the other's, which makes the two spins' bands the same at every k-point. Of the orders that were searched, the best altermagnet lies 42 meV per Cr higher. That compares the best order of each sort on the structure and k-points of the search's rougher runs, and so leaves out what each gains by relaxing.", "The remaining notes are on the crystal's structure and ground state.", "Another structure of this formula, one built by analogy with a form of V₂C, in space group Pbcn, lies 97 meV per atom below the crystal."]}}